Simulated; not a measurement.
{"formula": "Rb2BaSrCl6", "space_group": "P2_1/c", "property": "band gap", "method": {"name": "HSE06, without phonons or spin–orbit coupling, but for the values that name the coupling", "program": "dft"}, "values": {"band_gap_eV": 6.69, "gap_type": "direct", "valence_top_at": "Γ", "conduction_bottom_at": "Γ", "least_direct_gap_eV": 6.69, "band_gap_with_spin_orbit_eV": 6.67}, "structure": {"cell": {"a": 7.641, "b": 8.171, "c": 13.389, "beta": 124.6}, "sites": [["Rb", "4e", 0.2786, 0.0767, 0.7502], ["Ba", "2a", 0, 0, 0], ["Sr", "2d", 0.5, 0, 0.5], ["Cl", "4e", 0.1316, 0.0498, 0.2581], ["Cl", "4e", 0.2606, 0.69, 0.0629], ["Cl", "4e", 0.3843, 0.204, 0.0663]], "relaxed_in": "r²SCAN+rVV10", "starting_structure": "a calculated one from the Alexandria database"}, "ground_state": {"method": "r²SCAN+rVV10", "program": "dft", "energy_above_hull_meV_per_atom": 56, "band_gap_eV": 5.93, "magnetic_order": "none"}, "notes_on_the_results": {"notes": ["The gap with spin–orbit coupling is HSE06's, less the 0.02 eV that the coupling takes from the gap in r²SCAN on this structure."], "on_the_method": {"known_error": "In our tests on 19 halides to which it gave over 6 eV, HSE06 was 2 eV narrower than the measured gap on average."}}, "run_times": {"this_property": ["HSE06 single point with band energies (20 atoms, 8 k-points, bands at 4 k-points): 31 s on 16 vCPUs (Intel Xeon).", "r²SCAN single point (20 atoms, 18 k-points): 22 s on 4 vCPUs (Intel Xeon).", "r²SCAN single point (20 atoms, 60 k-points): 16 s on 16 vCPUs (Intel Xeon).", "r²SCAN single point with band energies, 2 runs (20 atoms, 18 k-points): 16 s (bands at 19 k-points) and 29 s (bands at 46 k-points) on 16 vCPUs (Intel Xeon).", "r²SCAN+SOC single point with band energies (20 atoms, 18 k-points, with a search for the band edges over many further k-points): 45 s on 16 vCPUs (Intel Xeon).", "Together these used 38 vCPU-minutes.", "Of these, the runs added for a study of the band edges with spin–orbit coupling (methods run: r²SCAN, r²SCAN+SOC) used 30 vCPU-minutes.", "A calculation may also rest on runs that weren't added for it."]}}